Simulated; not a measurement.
{"formula": "SrPd3Rh4O12", "space_group": "Im-3", "property": "electric field gradients and quadrupole couplings", "method": {"name": "r²SCAN", "program": "dft", "known_error": "In our tests on 74 crystals, none a known magnet or with a U, 83 quadrupole couplings lay typically 10% from the measured ones, but small ones can be far off, and in four salts with nearly degenerate d orbitals Fe's Mössbauer splittings were mostly 1.6 to 3 times too large."}, "notes": ["The gradients are for atoms at rest. Vzz is the tensor's principal value of largest size. A coupling is the size of eQVzz/h, for the isotope's tabulated quadrupole moment Q (Stone, IAEA, INDC(NDS)-0833, 2021).", "The gradients are those of the magnetic state, whose order, uneven filling of the orbitals or slight distortion can give a site a gradient or an asymmetry that the structure's symmetry forbids. Where it makes a site's atoms differ, the largest is given. An NQR line leaves out the hyperfine field of that order, which would split it.", "The remaining notes are on the crystal's structure and ground state.", "Without a U, r²SCAN can turn an insulating oxide or halide with moments into a metal.", "r²SCAN can give a metal moments that are too large, or that the real one lacks, and can choose the wrong order."], "caution": "Some of these results are doubtful; see the notes after them.", "structure": {"cell": {"a": 7.553}, "sites": [["Sr", "2a", 0, 0, 0], ["Pd", "6b", 0, 0.5, 0.5], ["Rh", "8c", 0.25, 0.25, 0.25], ["O", "24g", 0, 0.1776, 0.3059]], "relaxed_in": "r²SCAN", "starting_structure": "a calculated one from the Alexandria database"}, "values": {"sites": {"Sr": {"Vzz_1e21_V_per_m2": 0.0}, "Pd": {"Vzz_1e21_V_per_m2": null}, "Rh": {"Vzz_1e21_V_per_m2": 5.02, "asymmetry": 0.0}, "O": {"Vzz_1e21_V_per_m2": -10.2, "asymmetry": 0.52, "Vzz_axis": "along ⟨110⟩", "isotope": "17O", "quadrupole_coupling_size_MHz": 6.29, "highest_NQR_line_MHz": 1.8}}}, "ground_state": {"method": "r²SCAN", "program": "dft", "energy_above_hull_meV_per_atom": 50, "magnetic_order": "ferromagnetic"}, "notes_on_the_results": {"notes": ["In 10²¹ V/m², Vzz comes out as −15.5 (asymmetry 0.47) at Pd. That isn't given as a value, since it's what is left of large parts that cancel, on which our codes have disagreed.", "By Löwdin's projections, O's p orbital along the axis of Vzz holds 1.77 electrons, and the two across it 1.55 each on average. These counts move charge from anions to cations, so they compare only between sites with like neighbours, and to about 0.03 electron. In our tests such counts followed large changes of a gradient, but not always those of about 10%.", "At Rh, a coarser mesh of k-points may change the gradient by up to a quarter, or by 0.04 × 10²¹ V/m² where it is small."]}, "run_times": {"this_property": ["r²SCAN single point with electric field gradients, 2 runs (20 atoms, spin-polarised): 12 s (8×8×8 k-mesh) and 18 s (864 k-points) on 16 vCPUs (AMD EPYC).", "r²SCAN single point (20 atoms, 8×8×8 k-mesh, spin-polarised): 39 s on 16 vCPUs (Intel Xeon).", "Together these used 18 vCPU-minutes."]}}